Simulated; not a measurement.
{"formula": "LuTaO4", "space_group": "C2/c", "property": "core-level binding energy in X-ray photoemission", "of": {"line": "O 1s"}, "method": {"name": "HSE06 without the valence electrons' spin–orbit coupling, with a core electron taken out of one atom in a supercell of 72 atoms, and the valence electrons relaxed (ΔSCF)", "program": "dft", "known_error": "In our tests without moments, this calculation in HSE06 missed 25 measured lines of B to Ti by 0.45 eV on average, mostly on the low side."}, "notes": ["The hole leaves the supercell charged. The DFT code adds 0.50 eV for its periodic images, with the electrons' permittivity of 4.2 to 4.7 that it gives in r²SCAN.", "Counted from the valence band's top, an energy tells as much of that top as of the atom's charge, and a spectrum that is counted from the Fermi level would lie higher.", "The sites of O are numbered as the structure lists them, and a value without a site is the mean over its atoms.", "The energies are the calculation's own, with no measured line to set their scale. In the supercell, the DFT code's search for a lower state of the electrons was off. Satellites, vibrations and surfaces are left out.", "The remaining notes are on the crystal's structure and ground state.", "In a wide-gap oxide of Ti, V, Nb, Ta, Mo or W, the gap in r²SCAN is typically 0 to 15% below the measured edge of absorption, by our tests."], "structure": {"cell": {"a": 6.918, "b": 10.831, "c": 5.025, "beta": 131.04}, "sites": [["Lu", "4e", 0, 0.1314, 0.25], ["Ta", "4e", 0, 0.6033, 0.25], ["O", "8f", 0.1612, 0.2887, 0.6608], ["O", "8f", 0.246, 0.4684, 0.2173]], "relaxed_in": "r²SCAN", "starting_structure": "a calculated one from the Materials Project"}, "values": {"binding_energy_from_the_valence_band_top_eV": 526.57, "binding_energy_from_the_valence_band_top_by_site_eV": {"O1": 526.45, "O2": 526.69}, "counted_from": "the valence band's top"}, "ground_state": {"method": "r²SCAN", "program": "dft", "energy_above_hull_meV_per_atom": 0, "magnetic_order": "none"}, "notes_on_the_results": {"notes": ["The same calculation in plain r²SCAN gives a mean of 528.01 eV. Part of that difference is the core's own, and alike in all of the element's crystals."]}, "run_times": {"this_property": ["HSE06 single point (12 atoms, 36 k-points): 7 s on 16 vCPUs (AMD EPYC).", "r²SCAN DFPT permittivity and Born charges with their ground state (12 atoms, 75 k-points, 75-point k-mesh for the density and further k-points of its own for the field's response): 5 s on 16 vCPUs (AMD EPYC).", "pydefect, image-charge correction: 2 s on 4 vCPUs (Intel Xeon).", "HSE06 ΔSCF core-level binding energy from a ground state and a spin-polarised core-hole run, 2 runs (72 atoms, 6 k-points): 14 to 15 min each on 32 vCPUs (AMD EPYC).", "r²SCAN single point (12 atoms, 36 k-points): 3 s on 4 vCPUs (AMD EPYC).", "r²SCAN ΔSCF core-level binding energy from a ground state and a spin-polarised core-hole run, 2 runs (72 atoms, 6 k-points): 63 s to 2.4 min each on 16 vCPUs (AMD EPYC).", "Together these used 17 vCPU-hours."]}}